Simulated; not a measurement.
{"formula": "Bi4CdSe7", "space_group": "P-3m1", "property": "orbital make-up of the electronic states", "method": {"name": "r²SCAN+rVV10, with Löwdin's projections of the states", "program": "our DFT code", "known_error": "In our tests on 61 crystals, our DFT code and VASP agreed within 0.05 eV on a centre and 1 point on a share nine times in ten, but another choice of orbitals often changes a share by 10 to 60% of itself, and typically moves a centre by 0.1 eV, or by 0.3 for an early metal's d and 0.7 for a metal's p."}, "notes": ["Our DFT code projects the states on free atoms' orbitals, made orthogonal by Löwdin's method, and our own script averages over energy, so counts and shares are approximate.", "A shell's centre is the mean energy of the middle 80% of its filled states, over all its element's atoms, and its marks are the means around their 10% and 90% points. Its count includes its share of the bonds, so a formally empty shell has one too.", "In our tests against measurement (in arXiv:1505.05245 and arXiv:2007.11150), r²SCAN put the d states of Zn and Cd 1.6 to 3.2 eV too high.", "Energies are from the valence-band top, and states are counted down to −17 eV. A shell may have gaps between its marks, so its centre is a mean and needn't be a level. Weight in a distant band can pull a mark far out, and the centre too.", "The shares of the highest filled and the lowest empty state are means over any states that are degenerate with them. Those within 0.3 eV can differ, since a flatter band nearby can outweigh that state.", "The rest of the states lies in shells that aren't named, such as most elements' outer s, or in no orbital, as between the atoms. Most metals' empty p shells aren't projected on, so their neighbours' counts and shares take in part of that weight.", "These states are calculated without spin–orbit coupling, which would split Bi 6p and Se 4p, and could mix or swap the make-up of the band edges.", "The remaining notes are on the crystal's structure and ground state.", "The ground state's two gaps alone don't show whether spin–orbit coupling has inverted the bands.", "Without spin–orbit coupling, the gap in r²SCAN+rVV10 of a compound of Pb, Bi or Po can be far wider than the real one, as it is in PbTe and Bi₂Te₃.", "With spin–orbit coupling a gap in r²SCAN+rVV10 is usually too narrow, unless the bands are inverted, so it needn't be nearer the real one than the gap without."], "structure": {"cell": {"a": 4.131, "c": 22.703}, "sites": [["Bi", "2d", "1/3", "2/3", 0.1541], ["Bi", "2d", "1/3", "2/3", 0.4146], ["Cd", "1a", 0, 0, 0], ["Se", "1b", 0, 0, 0.5], ["Se", "2c", 0, 0, 0.2221], ["Se", "2d", "1/3", "2/3", 0.6541], ["Se", "2d", "1/3", "2/3", 0.9324]], "relaxed_in": "r²SCAN+rVV10", "starting_structure": "a calculated one, made by putting other elements into a structure from the Materials Project or the Crystallography Open Database and relaxing it with the learned potential PET-OMat"}, "values": {"filled_shells": {"Bi 6s": {"electrons_per_atom": 2.0, "centre_eV": -10.47, "lower_mark_eV": -13.8, "upper_mark_eV": -3.9}, "Bi 6p": {"electrons_per_atom": 2.3, "centre_eV": null, "lower_mark_eV": null, "upper_mark_eV": -2.0}, "Cd 4d": {"electrons_per_atom": 10.0, "centre_eV": -8.44, "lower_mark_eV": -8.6, "upper_mark_eV": -8.3}, "Se 4p": {"electrons_per_atom": 4.6, "centre_eV": -2.46, "lower_mark_eV": -5.2, "upper_mark_eV": -0.8}}, "shares_within_0.3_eV_of_the_valence_band_top_percent": {"Se 4p": 81, "Bi 6s": 11, "Bi 6p": 4, "the rest": 3}, "shares_within_0.3_eV_of_the_conduction_band_bottom_percent": {"Bi 6p": 63, "Se 4p": 13, "Bi 6s": 2, "the rest": 23}, "shares_of_the_highest_filled_state_percent": {"Se 4p": 84, "Bi 6s": 13, "the rest": 3}, "shares_of_the_lowest_empty_state_percent": {"Bi 6p": 69, "Se 4p": 2, "Bi 6s": 1, "the rest": 28}}, "ground_state": {"method": "r²SCAN+rVV10", "program": "our DFT code", "energy_above_hull_meV_per_atom": 3, "magnetic_order": "none"}, "notes_on_the_results": {"notes": ["Part of Bi 6p lies far down, among the s bands, which pull its lower mark down to −11.1 eV, and can pull its centre too, which comes out at −4.04 eV, so neither is given as a value."]}, "run_times": {"this_property": ["Our DFT code, r²SCAN+rVV10 single point with density of states (12 atoms, 192 k-points, 768-point k-mesh for the density of states): 14 s on 16 vCPUs (AMD EPYC)."]}}